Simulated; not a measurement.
{"formula": "HfAu4", "space_group": "I4/m", "property": "optical response and colour of a metal", "method": {"name": "r²SCAN", "program": "dft", "known_error": "In our tests on 21 metals, its reflectance near 633 nm missed the measured one by 4 percentage points in the median, but by 19 to 28 in copper, TiN and AuAl₂, and in an earlier test by 38 in VN."}, "notes": ["The spectrum is that of independent particles, without local fields or spin–orbit coupling. The free electrons' damping isn't calculated, but taken as 0.1 eV. The transitions between bands are smeared by 0.1 eV, and their lifetimes, which would smooth peaks and dips, are left out.", "A reflectance is a flat surface's at normal incidence, and the colour is that of its mirror reflection in daylight. They and ε are means over polarisations. The film is free-standing and has that mean ε, and the sunlight is AM1.5G. The sphere is far smaller than the wavelength, and a value for a range is a mean over photon energy. The dip is the lowest clear local minimum from 390 to 750 nm, and its place is only rough.", "r²SCAN puts the filled d bands of Au too high, so any transitions from them begin too low, in a true metal by some tenths of an eV.", "The lowest plasmon is taken as the first energy at which ε₁ rises through zero with an ε₂ under 2, or under 5 if that zero is sharp. The strongest peak of energy loss can lie far higher. Over 8 eV ε₁ often grazes zero, so the plasmon can be many eV wide, and another zero could have counted. Its energy hasn't been tested against measurement."], "caution": "The crystal's structure or ground state is in some doubt; see the notes after the results.", "structure": {"cell": {"a": 6.647, "c": 4.034}, "sites": [["Hf", "2a", 0, 0, 0], ["Au", "8h", 0.2053, 0.3944, 0]], "relaxed_in": "r²SCAN", "starting_structure": "a calculated one, made by putting other elements into a structure from the Materials Project or the Crystallography Open Database and relaxing it with the learned potential PET-OMat"}, "values": {"unscreened_plasma_energy_of_free_electrons_eV": 3.79, "least_unscreened_plasma_energy_over_polarisations_eV": 3.61, "polarisation_of_plasmon_and_onset": "along c", "lowest_plasmon_eV": 11.89, "interband_onset_eV": null, "reflectance_percent": {"450 nm": 51, "550 nm": 56, "633 nm": 61, "650 nm": 62}, "permittivity_at_633_nm": {"ε1": -3.1, "ε2": 28}, "dip_in_reflectance": {"wavelength_nm": 440, "reflectance_percent": 50}, "interband_ε2": {"0.5 eV": 25, "0.75 eV": 22, "1 eV": 21, "1.25 eV": 28, "1.5 eV": 38, "2 eV": 26, "3 eV": 18, "5 eV": 8.9}, "plasmonic_quality_−ε1/ε2_at_633_nm": 0.11, "colour_CIELAB": {"L*": 80, "a*": 2, "b*": 5, "C*": 5}, "sunlight_absorbed_by_an_opaque_piece_percent": 44, "daylight_through_a_10_nm_film_percent": 20, "width_of_hyperbolic_range_eV": 0.0, "absorption_of_a_small_sphere_in_water_um2_per_um3": {"400 to 700 nm": 13, "700 to 1350 nm": 3.2}, "mean_interband_ε2_from_800_to_2500_nm": 26}, "ground_state": {"method": "r²SCAN", "program": "dft", "energy_above_hull_meV_per_atom": 11, "magnetic_order": "none"}, "notes_on_the_results": {"notes": ["The free electrons' plasma energy is 3.79 eV (3.6 across c and 4.1 along c). The plasmon is given for light polarised along c, where the crystal conducts best. That polarisation's ε₁ first rises through zero at 0.64 eV, but with an ε₂ of 22 that is too damped to count as a plasmon. The lowest zero that is sharp, or has little loss, is the plasmon at 11.89 eV.", "Up to 8 eV, the mean ε₂ of the transitions between bands has a local peak of 38 at 1.6 eV. For light polarised along c, the ε₂ of the transitions between bands is already over 1 at 0.3 eV, the lowest energy that is looked at, so no onset is given. A clear window, in which it stays under 1 just above the plasmon, is looked for only where the plasmon lies under 5 eV.", "At 633 nm, by axis, ε is 0.41 + 27i across c and −10 + 31i along c. Depending on the polarisation, it reflects 58% across c and 67% along c, a contrast of 9 points.", "The absorption of a small sphere of it in water has no strong, clear peak between 0.5 and 5 eV, but rises to 56 μm² per μm³ by 5 eV. The sphere's plasmon needs ε₁ near −3.5 and a small ε₂.", "From 1.74 eV to 2.46 eV, ε₁ is negative for one polarisation and positive for another, and that is the widest of several such stretches. But to count as hyperbolic it has to be larger in size than ε₂ in both, and no such range is 0.05 eV wide. Within that stretch it comes nearest at 1.81 eV, where ε is 3.8 + 31i across c and −4.8 + 41i along c.", "The remaining notes are on the crystal's structure and ground state.", "The crystal lies 11 meV per atom above another structure of this formula, one built by analogy with a form of ZrAu₄, in space group Pnma."]}, "run_times": {"this_property": ["r²SCAN single point with independent-particle optics (5 atoms, 768 k-points, 384-point k-mesh for the optics, 84 bands, k·p interpolation between the k-points): 46 s on 4 vCPUs (AMD EPYC)."]}}